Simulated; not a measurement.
{"property": "adsorption energy", "adsorbate": "Br", "adsorbate_name": "bromine atom", "adsorbate_formula": "Br", "surface": "bare monoclinic HfO₂(-111)", "series": ["Adsorption of single atoms on bare monoclinic HfO₂(-111), changing the element", "Adsorption of Br on bare oxides, changing the oxide", "Adsorption of Br on monoclinic HfO₂(-111), changing how the surface is ended"], "definition": "The energy of the slab with one adsorbate, less those of the relaxed clean slab and the free adsorbate, so that a negative one means binding. It has no zero-point, thermal or spin–orbit term.", "method": "Plane-wave PAW DFT, with a dipole correction and Gaussian smearing of 0.01 eV, extrapolated to none. r²SCAN+rVV10 relaxed the slabs at a cutoff of 570 eV with the Γ point. rev-vdW-DF2, RPBE-D3, HSE06-D3 and ωB97M-V are self-consistent single points on those structures, at 510 eV (570 for ωB97M-V). D3 is the dftd3 library's, with zero damping for RPBE and Becke–Johnson damping for HSE06. The free adsorbate is in a box, at Γ. The DFT code's cutoffs are the middle of a smooth edge, and its single points have its search for lower electronic states. Its runs with the adsorbate are spin-polarised, with the total moment held.", "slab": "The slab was cut from the bulk crystal, with 3 trilayers, of which the lowest is held. Its back is bare and relaxed. Its cell has 72 O and 36 Hf, and one adsorbate on one side, which is 0.76 per nm².", "search": "The learned potential PET-MAD with D3 proposed poses from 64 starts and 8 further moves. DFT took a few steps in 5 trials, and went on to relax 3. The search didn't look for reactions with the surface or for sites beneath it, which may lie lower. Starts were put in contact, so a barrier may lie between the gas and a structure here.", "known_errors": "Against 25 measured energies of small molecules on bare MgO, TiO₂ and ZnO, r²SCAN+rVV10 passed our check. It missed them by 0.12 eV on average (20% of their mean), always binding too strongly, and changes between like cases by 0.08 eV (23%). The other methods' errors in the energies were 9% in rev-vdW-DF2, 17% in RPBE-D3, 24% in HSE06-D3 and 19% in ωB97M-V. None of those adsorbates had Br, so this case counts as unchecked. In 76 adsorptions of molecules on silicon and, less often, its oxide and nitride, mostly weak ones, the mean differences from our values corrected to CCSD(T) were 8% (0.05 eV) for r²SCAN+rVV10, 10% for rev-vdW-DF2, 12% for ωB97M-V, 15% for RPBE-D3 and 17% for HSE06-D3. In 70 random cases, two searches that were at least as thorough as this one differed by over 0.05 eV in five (by up to 1.2 eV, or about 50%), and in a sixth only one of them found a minimum with the molecule whole. So a lower structure is missed in a few per cent or more. In 25 cases, 1.3 to 2 times the area moved the energy by 0.02 eV on average (1%), and 0.19 at most. In 27 cases on nine crystalline faces, a slab half as thick again moved it by 0.01 eV on average (1%) and 0.08 at most, but on rutile TiO₂(110) the thickness moved it by up to 0.3 eV (12%).", "adsorption_energy_eV": {"r²SCAN+rVV10": -1.3, "rev-vdW-DF2": -1.18, "RPBE-D3": -0.96, "HSE06-D3": -1.19, "ωB97M-V": -0.87}, "the_same_from_half_of_Br2_eV": {"r²SCAN+rVV10": -0.13, "rev-vdW-DF2": 0.06, "RPBE-D3": 0.16, "HSE06-D3": -0.04, "ωB97M-V": 0.14}, "in_r²SCAN+rVV10": {"geometry": {"about": "A bond here is a distance within 0.4 Å of the sum of two covalent radii, or 0.3 Å with H.", "binding": "It is bonded to 2 Hf of the surface.", "bonds_to_the_surface": {"adsorbate Br to surface Hf (which had bonds to 6 O)": {"ang": [2.83, 3.1], "bond_index_ICOBI": [0.37, 0.21]}}, "height_of_its_lowest_Br_over_the_outermost_O_ang": 1.19, "largest_move_in_the_slab_but_for_H_ang": {"O": 0.21}, "shortest_distance_to_its_periodic_images_ang": 11.87}, "parts_of_the_energy_eV": {"straining_the_slab": 0.37, "joining_the_two_in_those_shapes": -1.67}, "rVV10's_term_within_the_whole_eV": -0.21, "bader_charges_e": {"net_on_the_adsorbate's_atoms": -0.33, "at_its_closest_bonds_before_and_after": {"surface Hf (which had bonds to 6 O)": [2.69, 2.69]}}, "shift_of_the_vacuum_level_on_adsorption_eV": 0.06, "moments_muB": {"free_adsorbate": 1.0, "clean_slab": 0.0, "slab_with_the_adsorbate": 1.0, "of_which_on_the_adsorbate_by_hirshfeld": 0.47, "largest_on_an_atom_of_the_slab": {"O": 0.45}}, "vibrations": {"about": "Harmonic and unscaled. The slab is fixed but for atoms bonded to the adsorbate (unless 6.5 or more times as heavy as their partner), so some modes are partly the slab's. The zero-point change is with all of it fixed. The adsorbed list has only modes with over 12% of their kinetic energy on the adsorbate. Modes against the surface are rough, and those under 100 cm⁻¹ aren't listed.", "adsorbed_per_cm": [178], "change_of_zero_point_energy_on_adsorption_eV": 0.02}, "other_relaxed_structures": [{"binding": "It is bonded to 1 Hf of the surface.", "closest_bonds": ["adsorbate Br to surface Hf (which had bonds to 6 O), 2.75 Å"], "energy_from_the_same_zero_eV": -1.09}], "structure": {"about": "In Å, from the slab's nearest atom, with z along the outward normal.", "cell_ang": [[11.87, 0.0, 0.0], [-4.945, 11.033, 0.0], [0.0, 0.0, 26.0]], "adsorbate": ["Br -1.08 1.17 1.85"], "nearest_atoms_of_the_slab": ["O 0.00 0.00 0.00", "Hf -2.04 0.51 -0.73", "Hf 1.08 2.03 -0.20", "O -0.06 3.91 0.19", "O -0.78 2.05 -1.45", "O -3.19 2.31 -0.65", "O -3.94 -0.02 -0.27", "O 2.59 1.12 0.68", "Hf -1.93 3.95 -0.78", "O -1.58 -1.50 -1.25"]}}, "orbital_levels_from_the_vacuum_eV": {"about": "A thin slab's edges differ from a thick crystal's, and may be those of either face. An empty level within 1.2 eV of the vacuum is left out.", "r²SCAN+rVV10": {"clean_slab_over_the_whole_zone": {"highest_filled": -6.84, "lowest_empty": -2.36}, "free_adsorbate": {"highest_filled": -7.73, "lowest_empty": -6.78}, "clean_slab_on_the_mesh": {"highest_filled": -6.86, "lowest_empty": -2.3}, "with_the_adsorbate_on_the_mesh": {"highest_filled": -6.92, "lowest_empty": -5.83, "shares_of_those_on_the_adsorbate": [0.0, 0.47]}}, "HSE06": {"clean_slab_over_the_whole_zone": {"highest_filled": -7.52, "lowest_empty": -1.91}, "free_adsorbate": {"highest_filled": -8.35, "lowest_empty": -6.3}, "with_the_adsorbate_on_the_mesh": {"highest_filled": -7.59, "lowest_empty": -5.38, "shares_of_those_on_the_adsorbate": [0.0, 0.48]}}}, "runs_below": "They are those on the slab with its adsorbate, and any that ran out of memory. The references' had like inputs, and are left out with their warnings. The first steps were stopped after six on purpose, which the DFT code can call a failure.", "run_times": ["search for poses with the learned potential PET-MAD-S 1.6.0 and D3 (109 atoms): 444 s on 16 vCPUs (Intel Xeon).", "r²SCAN+rVV10 first steps from several poses in the DFT code, 2 runs (109 atoms): 233 to 919 s each on 8 vCPUs (AMD EPYC).", "r²SCAN+rVV10 relaxation, 3 runs (109 atoms): 185 to 579 s each on 8 vCPUs (AMD EPYC, Intel Xeon).", "r²SCAN+rVV10 forces at displaced structures, for vibrations, in the DFT code (109 atoms): 1,241 s on 8 vCPUs (AMD EPYC).", "r²SCAN+rVV10 single point, 2 runs (109 atoms): 317 to 351 s each on 8 vCPUs (AMD EPYC).", "rev-vdW-DF2 and RPBE single points (109 atoms): 373 s on 8 vCPUs (AMD EPYC).", "run in the DFT code that needed more memory, 2 runs: 993 to 1,478 s each on 8 vCPUs (AMD EPYC).", "HSE06 single point (109 atoms): 974 s on 16 vCPUs (AMD EPYC).", "run in the DFT code that needed more memory: 2,544 s on 16 vCPUs (AMD EPYC).", "ωB97M-V single point (109 atoms): 4,208 s on 32 vCPUs (Intel Xeon)."]}